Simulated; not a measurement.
{"material": "Mg(0001) on Nb-ended NbB₂(0001) (aluminium diboride structure)", "family": "metal films on borides", "design": {"metal": "Mg(0001)", "substrate": "NbB2(0001):Nb"}, "interface": "Mg(0001) on Nb-ended NbB₂(0001) (aluminium diboride structure)", "metal_structure": "hcp", "model": "A clean film on a clean face, at 0 K. It is strained to a common cell with at least six of its atoms to a layer, and never to a smaller one or a multiple of that, even where the two lattices match, so it usually meets the face at many different sites. The work of adhesion is the work to part them, or twice the metal's surface energy if that is less. The contact angle follows from it by the Young–Dupré equation.", "method": "r²SCAN+rVV10 with PAW at 450 eV, in the DFT code. The learned potential PET-MAD searched for the face's reconstruction and the film's placing, and DFT relaxed the lowest that it found, with the ceramic's lower half held and the film's outer layers rigid. There is no dipole correction. Each material's crystal and surface energy, and an insulator's band edges, were calculated once beforehand, and aren't among this design's timed runs.", "check_against_measurements": {"summary": "The work of adhesion was compared with published wetting, mostly read at second hand (Samsonov 1973, Passerone 2006 and 2007, and others). Nearly all is of liquid drops, whose works were divided by 0.78, the median ratio of the liquids' measured tensions to the calculated surface energies. On 18 pairs, changes were 1.21 J/m² off, against 1.36 for predicting none. All 18 were calculated to wet fully, though 13 were measured at over 90°, perhaps on oxidised faces. Each value is then twice the metal's surface energy, whatever the substrate. With one disputed pair, Cu on TiB₂, the method is no better than predicting no change. The height is unchecked. Those pairs are all on TiB₂, ZrB₂ and HfB₂, so the other borides are unchecked, as are films of Sb, Bi and compounds.", "properties": {"work of adhesion": {"bar": "missed, with an error in a change of 1.21 J/m² where at most 0.45 was allowed, and 55% of signs right where 80% were needed", "least_change_taken_as_resolved": "1.3 J/m²"}}}, "known_limit": "The work to part is the strained film's, while the metal's surface energy is the unstrained one. The contact angle, the cap on the work of adhesion and any interface energy therefore mix the two, and may be biased where the strain changes the film's area by over 5%, as it does in this cell. The size of that bias wasn't calculated.", "caution": "Some of these results are doubtful; see the notes after them.", "work_of_adhesion_J_per_m2": 1.33, "work_to_part_J_per_m2": 3.03, "work_to_part_before_sides_relax_J_per_m2": 3.27, "work_to_part_by_PET_MAD_J_per_m2": 2.88, "given_back_as_sides_relax_J_per_m2": {"film": 0.22, "ceramic": 0.02}, "contact_angle_degrees": 0, "metal_surface_energy_J_per_m2": 0.66, "ceramic_surface_energy_mean_of_both_faces_J_per_m2": 3.32, "first_layer_above_highest_ceramic_atom_angstrom": 2.44, "first_layer_to_nearest_ceramic_atom": {"Mg–B": {"least_angstrom": 3.95, "mean_angstrom": 3.98, "film_atoms": 7, "film_atoms_near_the_least": 7, "near_means_within_angstrom": 0.35}, "Mg–Nb": {"least_angstrom": 2.97, "mean_angstrom": 3.01, "film_atoms": 7, "film_atoms_near_the_least": 7, "near_means_within_angstrom": 0.35}}, "in_the_top_angstrom_of_a_cell_of_the_bare_face": "1 Nb", "area_angstrom2": 58.2, "film_principal_strains": [-0.0264, -0.0264], "angle_as_laid_between_film_shortest_in_plane_bond_and_face_shortest_repeat_degrees": 21.8, "k_mesh": [4, 4, 1], "structure_relaxed_by_PET_MAD": {"cell_angstrom": [[-6.199, -5.369, 0.0], [1.55, -8.053, 0.0], [0.0, 0.0, 29.609]], "elements": ["B", "B", "B", "B", "B", "B", "B", "B", "B", "B", "B", "B", "B", "B", "Nb", "Nb", "Nb", "Nb", "Nb", "Nb", "Nb", "B", "B", "B", "B", "B", "B", "B", "B", "B", "B", "B", "B", "B", "B", "Nb", "Nb", "Nb", "Nb", "Nb", "Nb", "Nb", "B", "B", "B", "B", "B", "B", "B", "B", "B", "B", "B", "B", "B", "B", "Nb", "Nb", "Nb", "Nb", "Nb", "Nb", "Nb", "Mg", "Mg", "Mg", "Mg", "Mg", "Mg", "Mg", "Mg", "Mg", "Mg", "Mg", "Mg", "Mg", "Mg", "Mg", "Mg", "Mg", "Mg", "Mg", "Mg", "Mg", "Mg", "Mg", "Mg", "Mg", "Mg", "Mg", "Mg"], "positions_angstrom": [[-3.1, -8.948, 5.5], [-4.65, -6.264, 5.5], [-1.55, -6.264, 5.5], [-3.1, -3.58, 5.5], [-0.0, -3.58, 5.5], [-0.0, -8.948, 5.5], [-4.65, -11.633, 5.5], [-1.55, -9.843, 5.5], [-3.1, -7.159, 5.5], [0.0, -7.159, 5.5], [-1.55, -4.474, 5.5], [-4.65, -9.843, 5.5], [0.0, -1.79, 5.5], [-4.65, -4.474, 5.5], [-3.1, -10.738, 7.157], [-4.65, -8.054, 7.157], [-1.55, -8.054, 7.157], [-3.1, -5.369, 7.157], [0.0, -5.369, 7.157], [-1.55, -2.685, 7.157], [0.0, -0.0, 7.157], [-3.1, -8.948, 8.788], [-4.65, -6.264, 8.788], [-1.55, -6.264, 8.788], [-3.1, -3.579, 8.788], [0.0, -3.579, 8.788], [0.0, -8.948, 8.788], [-4.65, -11.633, 8.788], [-1.55, -9.843, 8.788], [-3.1, -7.158, 8.788], [0.0, -7.158, 8.788], [-1.55, -4.474, 8.788], [-4.65, -9.843, 8.788], [0.0, -1.79, 8.788], [-4.65, -4.474, 8.788], [-3.098, -10.735, 10.464], [-4.648, -8.05, 10.462], [-1.548, -8.051, 10.462], [-3.098, -5.367, 10.464], [0.002, -5.367, 10.462], [-1.549, -2.682, 10.462], [0.002, 0.002, 10.464], [-3.1, -8.946, 12.129], [-4.649, -6.261, 12.127], [-1.548, -6.261, 12.129], [-3.099, -3.578, 12.127], [0.001, -3.577, 12.122], [0.001, -8.948, 12.129], [-4.648, -11.631, 12.127], [-1.55, -9.841, 12.142], [-3.098, -7.155, 12.142], [0.002, -7.157, 12.142], [-1.548, -4.474, 12.139], [-4.647, -9.839, 12.138], [-0.001, -1.786, 12.139], [-4.648, -4.472, 12.144], [-3.097, -10.733, 13.696], [-4.656, -8.046, 13.692], [-1.548, -8.052, 13.691], [-3.095, -5.368, 13.695], [0.012, -5.362, 13.692], [-1.548, -2.692, 13.692], [-0.0, 0.001, 13.696], [-3.078, -14.286, 16.142], [-0.04, -9.032, 16.109], [-4.624, -11.662, 16.146], [-7.649, -11.627, 16.1], [-3.15, -8.87, 16.104], [-4.64, -16.997, 16.149], [-1.566, -11.633, 16.144], [-3.054, -12.491, 18.854], [-5.906, -13.552, 18.937], [-2.535, -9.477, 18.942], [-5.524, -10.547, 18.867], [-2.252, -6.375, 18.949], [-3.496, -15.61, 18.868], [-0.137, -11.317, 18.862], [-4.154, -13.889, 21.547], [-0.833, -9.67, 21.547], [-3.711, -10.821, 21.547], [-6.59, -11.971, 21.547], [-3.268, -7.753, 21.547], [-4.597, -16.957, 21.547], [-1.276, -12.738, 21.547], [-3.047, -12.483, 24.109], [-5.925, -13.633, 24.109], [-2.604, -9.415, 24.109], [-5.483, -10.565, 24.109], [-2.162, -6.347, 24.109], [-3.49, -15.55, 24.109], [-0.169, -11.332, 24.109]]}, "structure_relaxed_by_DFT": {"cell_angstrom": [[-6.199, -5.369, 0.0], [1.55, -8.053, 0.0], [0.0, 0.0, 29.609]], "elements": ["B", "B", "B", "B", "B", "B", "B", "B", "B", "B", "B", "B", "B", "B", "Nb", "Nb", "Nb", "Nb", "Nb", "Nb", "Nb", "B", "B", "B", "B", "B", "B", "B", "B", "B", "B", "B", "B", "B", "B", "Nb", "Nb", "Nb", "Nb", "Nb", "Nb", "Nb", "B", "B", "B", "B", "B", "B", "B", "B", "B", "B", "B", "B", "B", "B", "Nb", "Nb", "Nb", "Nb", "Nb", "Nb", "Nb", "Mg", "Mg", "Mg", "Mg", "Mg", "Mg", "Mg", "Mg", "Mg", "Mg", "Mg", "Mg", "Mg", "Mg", "Mg", "Mg", "Mg", "Mg", "Mg", "Mg", "Mg", "Mg", "Mg", "Mg", "Mg", "Mg", "Mg", "Mg"], "positions_angstrom": [[-3.1, -8.948, 5.5], [-4.65, -6.264, 5.5], [-1.55, -6.264, 5.5], [-3.1, -3.58, 5.5], [-0.0, -3.58, 5.5], [-0.0, -8.948, 5.5], [-4.65, -11.633, 5.5], [-1.55, -9.843, 5.5], [-3.1, -7.159, 5.5], [0.0, -7.159, 5.5], [-1.55, -4.474, 5.5], [-4.65, -9.843, 5.5], [0.0, -1.79, 5.5], [-4.65, -4.474, 5.5], [-3.1, -10.738, 7.157], [-4.65, -8.054, 7.157], [-1.55, -8.054, 7.157], [-3.1, -5.369, 7.157], [0.0, -5.369, 7.157], [-1.55, -2.685, 7.157], [0.0, -0.0, 7.157], [-3.1, -8.948, 8.788], [-4.65, -6.264, 8.788], [-1.55, -6.264, 8.788], [-3.1, -3.579, 8.788], [0.0, -3.579, 8.788], [0.0, -8.948, 8.788], [-4.65, -11.633, 8.788], [-1.55, -9.843, 8.788], [-3.1, -7.158, 8.788], [0.0, -7.158, 8.788], [-1.55, -4.474, 8.788], [-4.65, -9.843, 8.788], [0.0, -1.79, 8.788], [-4.65, -4.474, 8.788], [-3.101, -10.74, 10.439], [-4.651, -8.055, 10.438], [-1.551, -8.055, 10.439], [-3.101, -5.37, 10.439], [-0.001, -5.371, 10.439], [-1.551, -2.686, 10.438], [-0.001, -0.002, 10.439], [-3.103, -8.949, 12.114], [-4.652, -6.265, 12.113], [-1.55, -6.266, 12.115], [-3.102, -3.583, 12.113], [-0.002, -3.582, 12.109], [-0.003, -8.953, 12.114], [-4.65, -11.635, 12.113], [-1.551, -9.846, 12.12], [-3.103, -7.159, 12.12], [-0.001, -7.158, 12.12], [-1.55, -4.477, 12.118], [-4.649, -9.842, 12.119], [-0.004, -1.79, 12.118], [-4.651, -4.475, 12.123], [-3.1, -10.737, 13.649], [-4.661, -8.049, 13.646], [-1.553, -8.057, 13.642], [-3.099, -5.373, 13.648], [0.009, -5.365, 13.646], [-1.552, -2.697, 13.646], [-0.007, -0.003, 13.648], [-3.091, -14.292, 16.103], [-0.041, -9.02, 16.071], [-4.642, -11.657, 16.105], [-7.674, -11.629, 16.064], [-3.157, -8.888, 16.069], [-4.65, -16.998, 16.12], [-1.566, -11.631, 16.107], [-3.051, -12.488, 18.838], [-5.896, -13.559, 18.914], [-2.54, -9.468, 18.924], [-5.538, -10.553, 18.846], [-2.241, -6.364, 18.931], [-3.474, -15.62, 18.845], [-0.135, -11.296, 18.844], [-4.157, -13.89, 21.493], [-0.836, -9.671, 21.493], [-3.714, -10.822, 21.493], [-6.592, -11.972, 21.493], [-3.271, -7.754, 21.493], [-4.599, -16.958, 21.493], [-1.278, -12.739, 21.493], [-3.05, -12.484, 24.056], [-5.928, -13.634, 24.056], [-2.607, -9.416, 24.056], [-5.485, -10.566, 24.056], [-2.164, -6.348, 24.056], [-3.492, -15.552, 24.056], [-0.171, -11.333, 24.056]]}, "work_of_adhesion_is_capped": "The calculated work to part is larger than the metal's own work of cohesion, so the work of adhesion is the latter. The work to part is the interface's, and a margin of under about 0.1 J/m² doesn't settle which would break first.", "notes_on_the_results": {"warnings": ["The first layer's atoms have moved sideways against one another by 1.1 Å in rms, so that layer has turned or rearranged under the rest of the film, and the results are for that structure. In PET-MAD this placing takes 2.88 J/m² to part, against a median of 2.88 for all 16.", "Relaxed from where they part, the two sides would give 3.24 J/m². The work to part is less, since a side lies lower when it's relaxed as it was first made."]}, "run_times": ["search of a film's placings with PET-MAD (91 atoms): 68 s on 16 vCPUs (AMD EPYC).", "r²SCAN+rVV10 relaxation of a slab, 5 runs (28 to 91 atoms): 16 to 158 s each on 16 vCPUs (AMD EPYC, Intel Xeon)."]}